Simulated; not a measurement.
{"formula": "ScPd9Zn2", "space_group": "P4/mmm", "property": "Bader charges", "method": {"name": "r²SCAN, with Bader's analysis of the density", "program": "our DFT code", "known_error": "In our tests on over 100 crystals, our DFT code's and VASP's mean charges of an element differed by 0.01 e in the median, and by about 0.3 e at most, in perchlorates, where our DFT code's match a calculation with all the electrons."}, "notes": ["Sites are numbered by element in the order of the structure's list, and are given only where an element's atoms differ by 0.05 e or more.", "A Bader charge is not an oxidation state: in a salt it's usually smaller, and in an alloy it also counts how the atoms share the space.", "Our own script averages the atoms' charges, and gives any maximum of the density on a bond between two like atoms of a non-metal or metalloid to those atoms.", "Electrons between the atoms, as in an electride, count as an atom's unless the density has a maximum there."], "structure": {"cell": {"a": 3.904, "c": 11.764}, "sites": [["Sc", "1a", 0, 0, 0], ["Pd", "1c", 0.5, 0.5, 0], ["Pd", "2e", 0, 0.5, 0.5], ["Pd", "2h", 0.5, 0.5, 0.3346], ["Pd", "4i", 0, 0.5, 0.1724], ["Zn", "2g", 0, 0, 0.3401]], "relaxed_in": "r²SCAN", "starting_structure": "a calculated one from the Alexandria database"}, "values": {"mean_charges_e": {"Sc": 1.67, "Pd": -0.31, "Zn": 0.56}, "charges_of_unlike_sites_e": {"Pd1": -0.54, "Pd2": -0.21, "Pd3": -0.19, "Pd4": -0.36}, "mean_basin_volumes_Å3": {"Sc": 9.7, "Pd": 16.3, "Zn": 11.3}}, "ground_state": {"method": "r²SCAN", "program": "our DFT code", "energy_above_hull_meV_per_atom": 46, "magnetic_order": "none"}, "run_times": {"this_property": ["Our DFT code, r²SCAN single point with Bader charges (12 atoms, 486 k-points): 70 s on 4 vCPUs (Intel Xeon)."]}}